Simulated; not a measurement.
{"formula": "SmMnO3", "space_group": "Pnma", "property": "electric field gradients and quadrupole couplings", "method": {"name": "r²SCAN+U (U = 1.7 eV on Mn)", "program": "our DFT code", "known_error": "In our tests on 74 crystals, none a known magnet or with a U, 83 quadrupole couplings lay typically 10% from the measured ones, but small ones can be far off, and in four salts with nearly degenerate d orbitals Fe's Mössbauer splittings were mostly 1.6 to 3 times too large."}, "notes": ["The gradients are for atoms at rest. Vzz is the tensor's principal value of largest size. A coupling is the size of eQVzz/h, for the isotope's tabulated quadrupole moment Q (Stone, IAEA, INDC(NDS)-0833, 2021). A site's number counts its element's sites in the structure's order.", "The gradients are those of the magnetic state, whose order, uneven filling of the orbitals or slight distortion can give a site a gradient or an asymmetry that the structure's symmetry forbids. Where it makes a site's atoms differ, the largest is given. An NQR line leaves out the hyperfine field of that order, which would split it.", "Any hyperfine field from the 4f moments of Sm is left out.", "The remaining notes are on the crystal's structure and ground state.", "Sm is calculated as trivalent, with its 4f electrons held in the core, so their moment and levels are left out. Its PAW file is pslibrary's, regenerated with an added f projector that was set by agreement with VASP.", "Sm's empty 4f level may really lie below the conduction band, and narrow the gap.", "In our tests on oxides, the gap in r²SCAN with a U missed measured ones by 0.5 eV on average, and was about as often too wide as too narrow.", "r²SCAN+U can choose the wrong magnetic order, or give one to a crystal that really has none."], "caution": "The crystal's structure or ground state is in some doubt; see the notes after the results.", "values": {"sites": {"Sm": {"Vzz_1e21_V_per_m2": null}, "Mn": {"Vzz_1e21_V_per_m2": -0.82, "asymmetry": 0.38, "Vzz_axis": "at 53° to its shortest bond (to O)", "isotope": "55Mn", "quadrupole_coupling_size_MHz": 6.53, "highest_NQR_line_MHz": 1.91}, "O1": {"Vzz_1e21_V_per_m2": 5.83, "asymmetry": 0.3, "isotope": "17O", "quadrupole_coupling_size_MHz": 3.61, "highest_NQR_line_MHz": 1.06}, "O2": {"Vzz_1e21_V_per_m2": 5.53, "asymmetry": 0.41, "isotope": "17O", "quadrupole_coupling_size_MHz": 3.43, "highest_NQR_line_MHz": 0.996}}}, "structure": {"cell": {"a": 5.867, "b": 7.503, "c": 5.365}, "sites": [["Sm", "4c", 0.0781, 0.25, 0.4833], ["Mn", "4a", 0, 0, 0], ["O", "4c", 0.4709, 0.25, 0.6004], ["O", "8d", 0.1785, 0.5492, 0.7087]], "relaxed_in": "r²SCAN+U (U = 1.7 eV on Mn)", "starting_structure": "a measured one from the Crystallography Open Database"}, "ground_state": {"method": "r²SCAN+U", "program": "our DFT code", "energy_above_hull_meV_per_atom": 0, "magnetic_order_without_4f_moments": "ferromagnetic"}, "notes_on_the_results": {"notes": ["In 10²¹ V/m², Vzz comes out as −10.3 (asymmetry 0.41) at Sm. That isn't given as a value, since the 4f electrons are frozen as a round shell, which leaves out their own gradient.", "By Löwdin's projections, Mn's d orbitals hold 5.06 electrons, and dxy + dx²−y² − (dxz + dyz)/2 − dz² is −0.06, with z along the axis of Vzz. These counts move charge from anions to cations, so they compare only between sites with like neighbours, and to about 0.03 electron. A positive imbalance makes Vzz more positive, but uneven p orbitals, which aren't counted, often outweigh it.", "The remaining notes are on the crystal's structure and ground state.", "The gap depends on the magnetic order: on the k-points of the final runs in r²SCAN+U, an order with opposed spins at +4.5 meV per Mn has a gap about 1.0 eV wider than the given order's.", "The electrons with a U may settle in several states, and this is the lowest that a search found in this cell."]}, "run_times": {"this_property": ["Our DFT code, r²SCAN+U single point with electric field gradients (20 atoms, 192 k-points, spin-polarised): 24 s on 16 vCPUs (AMD EPYC).", "Our DFT code, r²SCAN+U single point (20 atoms, 192 k-points, spin-polarised): 34 s on 16 vCPUs (AMD EPYC).", "Together these used 15 vCPU-minutes."]}}